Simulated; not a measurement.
{"formula": "Cu2MgSiTe3S", "space_group": "Cm", "property": "point defect", "of": {"defect": "F on Te's site", "site": ["Te", "4b", 0.1253, 0.2365, 0.7413]}, "method": {"name": "r²SCAN+rVV10 supercell at one k-point, searched from several starting structures in PBEsol, corrected for its size, and set against HSE06's band edges", "program": "VASP 6.6.1, with our DFT code for the band edges and the permittivity, and pydefect 0.10.1 for the correction"}, "notes": ["Charges from +1 to −1 were calculated, in a supercell of 48 atoms whose images lie 10.9 Å apart. There, at one mean-value k-point, away from Γ, VASP relaxed twelve defect structures with PBEsol, and then, with r²SCAN+rVV10, the best at each charge that the defect held. A relaxation stops, often at its first step in the second functional, once it is predicted to gain under 4 meV more in the first or 8 meV in the second, and that gain is counted. One that runs out of steps may have up to 50 meV left. The size correction (after Kumagai and Oba) uses a static permittivity of 9.8 to 10.7 by axis. Of two sites it is on the one that is lowest at a charge of +1, by 0.05 eV in PBEsol. Its other charges were started only there, and on another site its levels may differ.", "Only the nearest neighbours are listed, so longer bonds may be left out.", "The remaining notes are on the crystal's structure and ground state.", "r²SCAN+rVV10 puts Cu's and Ag's filled d levels too high, so such a compound's gap is typically 0.6 to 1.1 eV too narrow, and can close."], "caution": "Some of these results are doubtful; see the notes after them.", "values": {"host_band_gap_eV": 1.72, "stable_charges": [1, -1], "transition_levels": [{"charges": "+1/-1", "above_valence_band_eV": 0.87, "below_conduction_band_eV": 0.85}], "formation_energy_with_fermi_level_at_valence_band_top_eV": {"+1": 1.57, "-1": 3.31}, "formation_energy_with_fermi_level_in_mid_gap_eV": 2.43, "growth_for_these_energies": {"favours_the_defect": "most", "chemical_potentials_from_elements_at_0_K_eV": {"F": -4.75, "Te": -0.15}, "in_equilibrium_with": ["the phases into which the crystal would decompose, in its place", "solid Cu₄Si from our own calculations", "solid MgS from the Materials Project", "solid Si₂Te₃ from our own calculations", "solid Cu₃SiTe₄ from Alexandria", "solid MgF₂ from the Materials Project", "solid Mg₂SiS₄ from the Materials Project"]}}, "structure": {"cell": {"a": 8.384, "b": 8.391, "c": 6.968, "beta": 125.8}, "sites": [["Cu", "4b", 0, 0.225, 0], ["Mg", "2a", 0.4545, 0, 0.4455], ["Si", "2a", 0.0048, 0, 0.4664], ["Te", "2a", 0.6314, 0, 0.2041], ["Te", "4b", 0.1253, 0.2365, 0.7413], ["S", "2a", 0.0916, 0, 0.2256]], "relaxed_in": "r²SCAN+rVV10", "starting_structure": "a calculated one from the Open Quantum Materials Database"}, "ground_state": {"method": "r²SCAN+rVV10", "program": "our DFT code", "energy_above_hull_meV_per_atom": 87, "magnetic_order": "none"}, "notes_on_the_results": {"notes": ["Aligned by the mean electrostatic potential, HSE06's valence-band top lies 0.47 eV below r²SCAN+rVV10's, and its conduction-band bottom 0.07 eV above r²SCAN+rVV10's, whose gap is 1.18 eV with the supercell's settings. These values leave out spin–orbit coupling, which narrows the ground state's gap by 0.08 eV. Unless it is said below, a deep level stays put while those edges move, so its depth changes by that edge's shift.", "The level (+1/−1) takes more than one electron at once (negative U), and there the charge 0 lies 0.41 eV higher with its electron self-trapped (and its self-interaction taken out).", "At a charge of +1, it has 1 Si at 1.73 Å and 1 Mg at 2.08 Å, where Te had 1 Si at 2.52 Å, 2 Cu at 2.57 Å and 1 Mg at 2.78 Å (of which 2 Cu are now 3.96 to 4.00 Å away), and lies 1.2 Å off the site. At a charge of −1, it has 1 Mg at 1.84 Å and 1 Cu at 2.09 Å, where Te had 1 Si at 2.52 Å, 2 Cu at 2.57 Å and 1 Mg at 2.78 Å (of which 1 Cu is now 3.20 Å away and 1 Si is now 3.23 Å away), and lies 1.1 Å off the site, and one Mg atom has moved 1.0 Å towards the defect's site.", "These energies put the crystal 87 meV per atom above its competing phases of other formulas, so it is taken as level with them, which narrows the chemical potentials' range or fixes them.", "The following capture's numbers are only for information, and aren't settled, since one of its two states is never stable. At a charge of 0 the defect can capture a hole from the valence-band top, which frees 1.28 eV. The atoms then move, by 5.8 amu^½ Å in mass-weighted distance, and give 0.71 eV to phonons, so the emission peaks at 0.57 eV. By the forces that set off that motion, the phonons' mean energy is 25 meV, and so the Huang–Rhys factor is 28. That makes the band 0.31 eV wide at half its height in the cold, and 0.47 eV at 300 K. The two states' parabolas cross 0.12 eV up, which is the classical barrier to capture without light. Any error in HSE06's gap passes into these energies. This capture is at the level (+1/0), 1.28 eV above the valence-band top and 0.44 eV below the conduction-band bottom. That isn't among the levels above, since the state at a charge of 0 misses being stable by 0.41 eV where it comes nearest. In that state the electron traps itself. 24% of its orbital is on one Si, with 20% on one Te and 7% on one F nearby. The Si's bond to F, of 1.73 Å, lengthens by 0.14 Å, its bond to S, of 2.15 Å, lengthens by 0.09 Å, and its 2 bonds to Te, of 2.51 Å, lengthen by between 0.10 and 0.17 Å. The Si moves 0.32 Å relative to those neighbours.", "With the Fermi level at the valence-band top, the formation energy is 2.86 eV at a charge of 0. By these runs that charge is never stable.", "F₂ is taken as no richer than at 1000 K and 1 bar, and all else is at 0 K. No growth is in equilibrium with so unstable a crystal. Its own atoms' chemical potentials are on average 0.09 eV higher than those that are used, and one element's may be many times that, which would shift the formation energies, but not the levels."], "on_the_method": {"known_error": "Twenty donors' levels were 0.15 eV from measured ones on average, but the seven deeper than 0.1 eV were 0.4 off and the worst 1.4; formation energies were 0.5 eV off for Schottky and Frenkel pairs, nearly all in halides, and a like calculation of neutral oxygen vacancies was 0.8 eV off."}}, "run_times": {"this_property": ["Our DFT code, r²SCAN single point, 2 runs (8 atoms): 10 s (60 k-points) and 24 s (200 k-points) on 4 vCPUs (AMD EPYC).", "Our DFT code, r²SCAN single point with band energies, 2 runs (8 atoms, 60 k-points): 10 s (bands at 21 k-points) and 30 s (bands at 106 k-points) on 4 vCPUs (AMD EPYC).", "Our DFT code, HSE06 single point with band energies (8 atoms, 75 k-points, bands at 5 k-points): 2.0 min on 16 vCPUs (AMD EPYC).", "Our DFT code, r²SCAN single point with band energies (8 atoms, 100 k-points, bands at 4 k-points): 13 s on 4 vCPUs (AMD EPYC).", "Our DFT code, r²SCAN DFPT Γ-point phonons, permittivity and Born charges with their ground state (8 atoms, 120 k-points, further k-points of its own for the field's response): 71 s on 16 vCPUs (AMD EPYC).", "pydefect, finite-size charge corrections, 14 runs: 2 to 3 s each on 4 vCPUs (AMD EPYC), summing to 29 s.", "Its runs, timed or not, include those on the perfect crystal, and any on an element, but not those behind its hull of competing phases."]}}